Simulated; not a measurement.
{"series": "Splitting the dimer of MPh4, in the gas", "what_changes": "the central atom, M", "about": "These values are gathered from the members' own records, and the series may have further members that aren't given here. A pair of members is compared in the methods that have both. The methods disagree on it if two put it in opposite orders, each by more than any stated margin, and it's otherwise too close to tell if one is within that margin. Signs are counted likewise. A percentage is null where the mean size is within the margin. Agreement between methods doesn't show that they're right.", "quantities": [{"quantity": "the reaction's enthalpy at 298 K, in kJ/mol", "methods_and_checks": ["Single points, in Gaussian bases, on PBE0-D3(BJ) structures, with shared vibrational and spin–orbit terms. CCSD(T) is in a triple-zeta basis, with MP2's correction to quadruple zeta. A member may never have been made. The check that follows covers only the members that are marked as within it. On 20 measured enthalpies of splitting dimers (halides of Li, Na, K, Al, Ga, In, Sn and Fe, and Al2Me6), ωB97M-V is off by a mean of 5 kJ/mol (3.1%), and passes the marks that were set beforehand."], "members": [{"member": "ZrPh4", "note": "The dimer is bridged by 2 Ph.", "ωB97M-V": 103.7, "PBE0-D3(BJ)": 89.1, "r²SCAN-D4": 72.6, "ωB97M(2)": 117.3}, {"member": "HfPh4", "note": "The dimer is bridged by 2 Ph.", "ωB97M-V": 98.3, "PBE0-D3(BJ)": 80.5, "r²SCAN-D4": 69.2, "ωB97M(2)": 117.1}, {"member": "VPh4", "note": "The lowest dimer found is a loose pair, with no bonded bridge. In ωB97M-V the broken-symmetry singlet (a mixture of spins, with ⟨S²⟩ = 1.03 in ωB97M-V) of [VPh4]2 is only 0 kJ/mol higher, which is too little to be sure of its spin.", "ωB97M-V": 64.3, "PBE0-D3(BJ)": 61.7, "r²SCAN-D4": 58.1, "ωB97M(2)": 65.1}], "agreement": {"margin": 4.0, "all methods": {"on_each_member's_sign": {"agree": 3, "disagree": 0}, "on_each_pair's_order": {"agree": 2, "disagree": 0, "too_close_to_tell": 1}}, "PBE0-D3(BJ) against ωB97M-V": {"on_each_member's_sign": {"agree": 3, "disagree": 0}, "on_each_pair's_order": {"agree": 3, "disagree": 0}, "mean_difference": -11.7, "mean_absolute_difference_as_percent_of_the_mean_size": 13.1, "mean_absolute_difference_in_changes_between_members_as_percent_of_their_mean_size": 38.6}, "r²SCAN-D4 against ωB97M-V": {"on_each_member's_sign": {"agree": 3, "disagree": 0}, "on_each_pair's_order": {"agree": 2, "disagree": 0, "too_close_to_tell": 1}, "mean_difference": -22.1, "mean_absolute_difference_as_percent_of_the_mean_size": 24.9, "mean_absolute_difference_in_changes_between_members_as_percent_of_their_mean_size": 63.2}, "ωB97M(2) against ωB97M-V": {"on_each_member's_sign": {"agree": 3, "disagree": 0}, "on_each_pair's_order": {"agree": 2, "disagree": 0, "too_close_to_tell": 1}, "mean_difference": 11.1, "mean_absolute_difference_as_percent_of_the_mean_size": 12.5, "mean_absolute_difference_in_changes_between_members_as_percent_of_their_mean_size": 45.7}}}]}